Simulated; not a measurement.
{"formula": "Rb4MgF6", "space_group": "R-3c", "property": "electric field gradients and quadrupole couplings", "method": {"name": "r²SCAN", "program": "dft", "known_error": "In our tests on 74 crystals, 83 quadrupole couplings of various elements lay typically 10% from the measured ones, and within 25% four times in five, though small ones can be far off."}, "notes": ["The gradients are for atoms at rest. Vzz is the tensor's principal value of largest size. A coupling is the size of eQVzz/h, for the isotope's tabulated quadrupole moment Q (Stone, IAEA, INDC(NDS)-0833, 2021). A site's number counts its element's sites in the structure's order.", "The remaining notes are on the crystal's structure and ground state.", "The gap of a halide in r²SCAN is typically 25 to 35% too narrow, by our tests."], "structure": {"cell": {"a": 10.404, "c": 13.243}, "sites": [["Rb", "6a", 0, 0, 0.25], ["Rb", "18e", 0.3623, 0, 0.25], ["Mg", "6b", 0, 0, 0], ["F", "36f", 0.0187, 0.1674, 0.4114]], "relaxed_in": "r²SCAN", "starting_structure": "a calculated one from the Alexandria database"}, "values": {"sites": {"Rb1": {"Vzz_1e21_V_per_m2": -15.2, "asymmetry": 0.0, "isotope": "87Rb", "quadrupole_coupling_size_MHz": 49.1, "highest_NQR_line_MHz": 24.5}, "Rb2": {"Vzz_1e21_V_per_m2": -7.17, "asymmetry": 0.15, "isotope": "87Rb", "quadrupole_coupling_size_MHz": 23.2, "highest_NQR_line_MHz": 11.6}, "Mg": {"Vzz_1e21_V_per_m2": 0.032, "asymmetry": 0.0, "Vzz_axis": "along c", "isotope": "25Mg", "quadrupole_coupling_size_MHz": 0.154, "highest_NQR_line_MHz": 0.046}, "F": {"Vzz_1e21_V_per_m2": 2.69, "asymmetry": 0.25}}}, "ground_state": {"method": "r²SCAN", "program": "dft", "energy_above_hull_meV_per_atom": 27, "magnetic_order": "none"}, "run_times": {"this_property": ["r²SCAN single point with electric field gradients (22 atoms, 108 k-points): 23 s on 4 vCPUs (Intel Xeon)."]}}